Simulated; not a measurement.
{"material": "Al0.75Sc0.25N with P on 2.08% of the anion sites, stress-free", "wanted": "its permittivity, stiffness and piezoelectric constants", "series": ["Wurtzites with 1 P on anion sites, in a cell of 48 formula units, stress-free: the host changes", "Al0.75Sc0.25N with n P on anion sites, in a cell of 48 formula units, stress-free: the number n changes"], "method": "Plane-wave PAW DFT in our DFT code, at 0 K, in a neutral periodic cell of 48 formula units, Al36Sc12PN47, with a smooth cutoff centred at 570 eV (510 in HSE06). Structures were searched with the learned potential PET-MAD, and relaxed on the forces of r²SCAN+rVV10. The cations are in one fixed quasi-random arrangement. Vacancies and guest anions are on the lowest sites that a search of the stress-free phase found. The cell's a and c are relaxed, and it keeps its hexagonal shape. Values in r²SCAN, PBEsol, LDA and HSE06 are each relaxed again in that functional, on its own lattice. Gaps are between the last filled and the first empty level on four k-points that include Γ, after a search for lower electronic states. Optical permittivities and Born charges are by perturbation theory, on k-points that our DFT code refines. The ions' harmonic response, the stiffness and the Berry phases are by finite differences on the k-point (¼, ¼, ¼), and in HSE06 on those four points.", "definitions": "Permittivities are relative and at fixed strain, stiffnesses are at fixed field, and piezoelectric constants are the proper ones. All are those of one domain, with no part from moving walls, hopping defects or a change of phase. Axis 3 is c, from a cation to the anion that it bonds along c, and the tensors are averaged about it. d33f = e33/C33 and e31f = e31 − e33·C13/C33 are a clamped film's, kt² = e33²/(e33² + ε₀·ε33·C33), and the sound speed is the longitudinal one at open circuit. The effective polar frequency is that at which one vibration with all the Born charges' strength would give the ions' part of the permittivity. The shifts are means along axis 3, for a field or a strain along it, and linearity is tested only there. Coordinations are Hoppe's effective ones.", "known_errors": ["Mean errors of r²SCAN+rVV10 against measurements at room temperature, with marks that were set beforehand: undoped wurtzites' stiffness, 5% on 15 values (mark 10%); undoped wurtzites' piezoelectric constants, 17% on 6 values (mark 20%); undoped wurtzites' static permittivity, 8% on 5 values (mark 15%); AlScN's stiffness, 5% on 14 values (mark 10%) and 8% on 6 changes with doping (mark 50%); AlScN's piezoelectric constants e, 10% on 11 values (mark 20%) and 22% on 2 changes with doping (mark 50%); AlScN's piezoelectric constants d, 13% on 7 values (mark 30%); d33 in wurtzite alloys other than AlScN, 57% on 4 values (mark 30%), which misses; their gain in d33, 37% on 6 changes with doping (mark 50%); AlN alloys' coupling, 36% on 7 values (mark 30%) and 65% on 2 changes with doping (mark 50%), which misses; AlN alloys' sound speed, 6% on 5 values (mark 7%) and 20% on 3 changes with doping (mark 50%); AlN alloys' static permittivity, 19% on 8 values (mark 20%); wurtzites' optical permittivity, 12% on 11 values (mark 10%) and 37% on 5 changes with doping (mark 50%), which misses.", "For AlN and its alloys alone, the sizes were off by these amounts: static permittivity −35 to +15% (9 values); constants e −13 to +24% (14 values); constants d −22 to +28% (9 values); coupling −4 to +94% (7 values); stiffness −16 to +14% (19 values); optical permittivity −6 to −3% (3 values).", "Most alloys' measured values are films' or resonators', and laboratories differ by up to about half, so that error may not all be the method's. Strained films, GaN's piezoelectric constants and hosts other than AlN, GaN and ZnO weren't checked against measurements.", "Against denser k-meshes, in three alloys, the semilocal permittivities, stiffnesses and e33 moved by 0.2% at most, and the shears' e by under 2%.", "In 8 polar cells VASP, along our DFT code's patterns of shifts, differed on average by 12.6% in the ions' part of ε33, 1.2% in e33 and 0.3% in C33.", "In 12 nitride alloys, the standard deviation between two or three quasi-random arrangements was 0 to 8% in e33, 1 to 12% in d33f and 0 to 5% in ε33."], "phases": {"wurtzite": {"static_permittivity_33": {"r²SCAN+rVV10": 12.4, "r²SCAN": 12.43, "PBEsol": 13.32, "LDA": 13.08, "HSE06": 12.27}, "static_permittivity_11": {"r²SCAN+rVV10": 9.23, "r²SCAN": 9.26, "PBEsol": 9.81, "LDA": 9.62, "HSE06": 9.07}, "optical_permittivity_33": {"r²SCAN+rVV10": 5.16, "r²SCAN": 5.14, "PBEsol": 5.66, "LDA": 5.6, "HSE06": 4.93}, "optical_permittivity_11": {"r²SCAN+rVV10": 4.89, "r²SCAN": 4.87, "PBEsol": 5.32, "LDA": 5.26, "HSE06": 4.69}, "e33_C_per_m2": {"r²SCAN+rVV10": 2.2, "r²SCAN": 2.13, "PBEsol": 2.32, "LDA": 2.44, "HSE06": 2.22}, "e31_C_per_m2": {"r²SCAN+rVV10": -0.69, "r²SCAN": -0.66, "PBEsol": -0.72, "LDA": -0.75, "HSE06": -0.68}, "e15_C_per_m2": {"r²SCAN+rVV10": -0.25, "r²SCAN": -0.23, "PBEsol": -0.26, "LDA": -0.28, "HSE06": -0.24}, "d33_pm_per_V": {"r²SCAN+rVV10": 14.0, "r²SCAN": 13.2, "PBEsol": 17.1, "LDA": 17.8, "HSE06": 14.2}, "d31_pm_per_V": {"r²SCAN+rVV10": -5.1, "r²SCAN": -4.8, "PBEsol": -6.3, "LDA": -6.5, "HSE06": -5.2}, "d15_pm_per_V": {"r²SCAN+rVV10": -2.4, "r²SCAN": -2.3, "PBEsol": -2.7, "LDA": -2.7, "HSE06": -2.3}, "d33f_pm_per_V": {"r²SCAN+rVV10": 8.84, "r²SCAN": 8.49, "PBEsol": 10.27, "LDA": 10.48, "HSE06": 8.95}, "e31f_C_per_m2": {"r²SCAN+rVV10": -1.8, "r²SCAN": -1.7, "PBEsol": -1.98, "LDA": -2.13, "HSE06": -1.8}, "thickness_coupling_kt2_percent": {"r²SCAN+rVV10": 15.1, "r²SCAN": 14.1, "PBEsol": 16.8, "LDA": 18.1, "HSE06": 15.4}, "C33_GPa": {"r²SCAN+rVV10": 249, "r²SCAN": 251, "PBEsol": 226, "LDA": 232, "HSE06": 248}, "C11_GPa": {"r²SCAN+rVV10": 326, "r²SCAN": 325, "PBEsol": 306, "LDA": 321, "HSE06": 327}, "C12_GPa": {"r²SCAN+rVV10": 149, "r²SCAN": 146, "PBEsol": 146, "LDA": 155, "HSE06": 148}, "C13_GPa": {"r²SCAN+rVV10": 125, "r²SCAN": 122, "PBEsol": 123, "LDA": 131, "HSE06": 125}, "C44_GPa": {"r²SCAN+rVV10": 104, "r²SCAN": 104, "PBEsol": 96, "LDA": 100, "HSE06": 105}, "sound_speed_along_c_km_per_s": {"r²SCAN+rVV10": 9.37, "r²SCAN": 9.37, "PBEsol": 9.01, "LDA": 9.1, "HSE06": 9.35}, "gap_eV": {"r²SCAN+rVV10": 3.25, "r²SCAN": 3.28, "PBEsol": 2.79, "LDA": 2.73, "HSE06": 4.03}, "lattice_constants_A": {"r²SCAN+rVV10": [3.24, 5.004], "r²SCAN": [3.243, 5.017], "PBEsol": [3.245, 4.997], "LDA": [3.221, 4.949], "HSE06": [3.241, 5.002]}, "what_explains_them_in_r²SCAN+rVV10": {"c_over_a": 1.545, "mean_u": 0.3927, "least_and_most_buckling_of_a_column_A": [0.13, 0.63], "volume_per_cation_site_A3": 22.74, "density_g_per_cm3": 3.347, "by_element": {"Al": {"coordination": 3.9, "bond_A": 1.904, "bader_charge_e": 2.49, "born_charge_11_33_e": [2.62, 2.71], "shift_against_N_pm_per_MV_per_cm": 0.25, "shift_against_N_pm_per_percent_of_strain": 0.99}, "Sc": {"coordination": 4.0, "bond_A": 2.082, "bader_charge_e": 1.89, "born_charge_11_33_e": [2.97, 3.37], "shift_against_N_pm_per_MV_per_cm": 0.46, "shift_against_N_pm_per_percent_of_strain": 2.22}, "N": {"coordination": 3.8, "bond_A": 1.932, "bader_charge_e": -2.34, "born_charge_11_33_e": [-2.73, -2.88]}, "P": {"coordination": 4.1, "bond_A": 2.315, "bader_charge_e": -2.21, "born_charge_11_33_e": [-1.75, -2.76], "shift_against_N_pm_per_MV_per_cm": 0.07, "shift_against_N_pm_per_percent_of_strain": 0.16}}, "largest_shear_stress_that_the_held_shape_leaves_GPa": 1.1, "vacancies'_and_guest_anions'_sites": [{"what": "P", "bonded_sites": ["Al", "Al", "Al", "Sc"]}], "effective_polar_frequency_11_33_per_cm": [619, 506], "ions'_part_of_the_permittivity_33": {"linear": 7.24, "between fields of ±1 MV/cm": 7.22}, "with_the_ions_clamped": {"e33_C_per_m2": -0.48, "C33_GPa": 385}, "ions'_part_of_e33_C_per_m2": {"linear": 2.68, "between strains of ±0.5%": 2.69}}}}, "changes": {"from": "AlN with Sc on 25% of the cation sites, stress-free", "the wurtzite phase's static permittivity along c": {"r²SCAN+rVV10": 0.43, "r²SCAN": 0.45, "PBEsol": 0.52, "LDA": 0.5, "HSE06": 0.41, "methods_agree_on_the_sign": "yes"}, "the wurtzite phase's e33, in C/m²": {"r²SCAN+rVV10": -0.05, "r²SCAN": -0.04, "PBEsol": -0.04, "LDA": -0.05, "HSE06": -0.05, "methods_agree_on_the_sign": "yes"}, "the wurtzite phase's d33 with its plane clamped, in pm/V": {"r²SCAN+rVV10": -0.22, "r²SCAN": -0.17, "PBEsol": -0.28, "LDA": -0.36, "HSE06": -0.25, "methods_agree_on_the_sign": "yes"}, "the wurtzite phase's thickness coupling kt², in %": {"r²SCAN+rVV10": -1.0, "r²SCAN": -0.9, "PBEsol": -1.2, "LDA": -1.4, "HSE06": -1.2, "methods_agree_on_the_sign": "yes"}, "the wurtzite phase's C33, in GPa": {"r²SCAN+rVV10": 1, "r²SCAN": 0, "PBEsol": 2, "LDA": 2, "HSE06": 2, "methods_agree_on_the_sign": "too close to tell"}}, "r²SCAN+rVV10_structure_of_the_wurtzite_phase": {"cell_A": [[9.719, 0.0, 0.0], [0.0, 11.222, 0.0], [0.0, 0.0, 10.009]], "fractional_positions": {"Al": "0.9974 0.0032 0.0010; 0.1605 0.2534 0.0010; 0.9990 0.1630 0.2510; 0.1582 0.4179 0.2491; 0.9917 0.0023 0.5042; 0.1482 0.2571 0.5025; 0.9936 0.1689 0.7540; 0.1558 0.4177 0.7550; 0.9980 0.4998 0.9996; 0.9985 0.6665 0.2559; 0.1367 0.9082 0.2627; 0.9931 0.4989 0.5063; 0.1555 0.7495 0.5065; 0.9904 0.6643 0.7499; 0.1529 0.9171 0.7415; 0.3282 0.1967 0.2708; 0.5063 0.4143 0.2588; 0.5133 0.2518 0.5002; 0.3327 0.4965 0.0088; 0.5066 0.7465 0.9987; 0.5303 0.9089 0.2656; 0.5121 0.7470 0.5074; 0.5102 0.9098 0.7410; 0.8351 0.2472 0.0012; 0.6697 0.1612 0.2587; 0.6773 0.9985 0.5069; 0.8340 0.2490 0.5057; 0.6754 0.1650 0.7494; 0.8378 0.4155 0.7549; 0.6679 0.5002 0.9985; 0.8378 0.7491 0.0008; 0.8383 0.9181 0.2550; 0.6781 0.5015 0.5084; 0.8346 0.7506 0.5050; 0.6783 0.6692 0.7557; 0.8389 0.9154 0.7514", "Sc": "0.1557 0.7507 0.9942; 0.3304 0.0007 0.9541; 0.4988 0.2528 0.0028; 0.3333 0.9944 0.4810; 0.3271 0.1737 0.7216; 0.5053 0.4194 0.7424; 0.3339 0.6745 0.2442; 0.3272 0.4963 0.4866; 0.3326 0.6680 0.7447; 0.6710 0.9949 0.9954; 0.8363 0.4101 0.2453; 0.6758 0.6649 0.2447", "N": "0.9948 0.0018 0.1932; 0.1591 0.2552 0.1953; 0.9954 0.1643 0.4422; 0.1430 0.4135 0.4367; 0.9944 0.0066 0.6922; 0.1403 0.2606 0.6895; 0.9981 0.1680 0.9454; 0.1635 0.4192 0.9477; 0.0085 0.5095 0.1882; 0.1501 0.7537 0.2016; 0.9954 0.6625 0.4478; 0.1429 0.9098 0.4510; 0.9968 0.5012 0.6968; 0.1474 0.7532 0.6977; 0.9839 0.6561 0.9370; 0.1469 0.9227 0.9290; 0.5040 0.2512 0.2160; 0.3286 0.1898 0.4641; 0.5197 0.4157 0.4520; 0.3329 0.9847 0.7015; 0.5195 0.2438 0.6882; 0.3190 0.1824 0.9301; 0.4996 0.4291 0.9488; 0.3338 0.4860 0.2081; 0.5106 0.7608 0.1873; 0.3333 0.6833 0.4597; 0.5243 0.9076 0.4535; 0.3165 0.4916 0.6918; 0.5192 0.7475 0.6940; 0.3415 0.6602 0.9621; 0.5052 0.8998 0.9276; 0.6771 0.9991 0.2057; 0.8327 0.2333 0.1907; 0.6727 0.1623 0.4488; 0.8337 0.4134 0.4542; 0.6745 0.9991 0.6986; 0.8338 0.2512 0.6960; 0.6768 0.1710 0.9374; 0.8343 0.4132 0.9502; 0.6581 0.4911 0.1865; 0.8493 0.7586 0.1912; 0.6733 0.6636 0.4526; 0.8357 0.9145 0.4466; 0.6864 0.5088 0.6982; 0.8352 0.7535 0.6943; 0.6732 0.6658 0.9500; 0.8478 0.9087 0.9399", "P": "0.3342 0.0038 0.2067"}}, "run_times": ["one phase's search with PET-MAD, and its r²SCAN+rVV10 relaxations in our DFT code, 2 runs (96 atoms): 461 to 1,451 s each on 8 vCPUs (Intel Xeon).", "r²SCAN+rVV10 relaxations and responses to fields and strains, for 1 phase, in our DFT code (96 atoms): 774 s on 16 vCPUs (Intel Xeon).", "the phases relaxed again in r²SCAN, in our DFT code, with steps from PET-MAD (96 atoms): 70 s on 8 vCPUs (Intel Xeon).", "r²SCAN relaxations and responses to fields and strains, for 1 phase, in our DFT code (96 atoms): 597 s on 16 vCPUs (AMD EPYC).", "the phases relaxed again in PBEsol, in our DFT code, with steps from PET-MAD (96 atoms): 110 s on 8 vCPUs (Intel Xeon).", "PBEsol relaxations and responses to fields and strains, for 1 phase, in our DFT code (96 atoms): 436 s on 16 vCPUs (AMD EPYC).", "the phases relaxed again in LDA, in our DFT code, with steps from PET-MAD (96 atoms): 101 s on 8 vCPUs (Intel Xeon).", "LDA relaxations and responses to fields and strains, for 1 phase, in our DFT code (96 atoms): 406 s on 16 vCPUs (Intel Xeon).", "HSE06 relaxations and responses to fields and strains, for 1 phase, in our DFT code (96 atoms): 8,979 s on 16 vCPUs (Intel Xeon)."]}